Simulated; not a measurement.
{"material": "amorphous SiO₂/largely crystalline HfO₂ with an oxide layer of 50% Ce and 50% Nb", "family": "dipole layers between amorphous silica and largely crystalline hafnia", "design": {"dopant": "Nb", "codopant": "Ce", "share": 50}, "added_cations_1e14_per_cm2": {"Ce": 3.63, "Nb": 3.63}, "method": "Learned potentials made this structure. NEP89 quenched the two films, and PET-MAD relaxed them, and then, with every mass set to 25 u, melted the middle of the stack at 5000 K, held it at 3200 K for 4.5 ps, cooled it to 1400 K in 9 ps and then to 100 K, and relaxed it. r²SCAN at 500 eV (PAW, Γ point, dipole correction) then relaxed it for up to 12 steps, towards 0.12 eV/Å. Atoms tagged 0 stayed where the potentials put them, and those tagged 2 moved as one body. The undoped stacks' and crystalline oxides' values were calculated beforehand in the DFT code, with the same PAW files. A threshold shift is the vacuum step of a blank, which is the same stack with a layer of HfO₂, less this stack's.", "check_against_measurements": "This method missed its check: for six elements, differences between mean shifts were 0.32 V off, where 0.25 was allowed and predicting no change gives 0.44. That supports a large change's direction, and not its size. The other quantities are unchecked. No measured shift was compared for Ce. No measured shift was compared for Nb.", "limits": "There is no silicon channel, gate metal or fixed charge, and the layer was put at the interface by hand. The potentials have no explicit long-range electrostatics. PET-MAD's energies favour large dipoles more than r²SCAN's do, so it probably exaggerates differences between layers. The slab's free faces can set its gap. The melt's height is fixed by an assumed volume for each oxide, which the added thickness mostly repeats.", "note": "This is one small glass. Its step scatters from glass to glass by 0.6 to 1.2 V, depending on the layer, so only the mean of many is a prediction. A state's shares are as the DFT code divides it among the atoms, and another division would give other shares.", "zero_of_the_shifts": "The blank only adds HfO₂ to HfO₂, which should shift nothing, yet its vacuum step lies 0.26 ± 0.05 V from that of the stack with no layer, for an unknown cause. So the zero of these shifts is unsure by about that much, and those from the blank were mostly more negative than the measured ones.", "threshold_shift_of_all_cells_V": {"mean": -0.477, "standard_error": 0.052, "cells": 123, "mean_from_the_stack_with_no_layer": -0.204}, "r2SCAN": {"vacuum_step_hafnia_less_silica_eV": -0.869, "slab_gap_eV": 1.319, "highest_filled_state_shares": {"O": 0.96, "Si": 0.0, "Hf": 0.03, "Ce": 0.0, "Nb": 0.01}, "lowest_empty_state_shares": {"O": 0.03, "Si": 0.0, "Hf": 0.0, "Ce": 0.97, "Nb": 0.0}, "threshold_shift_V": -0.426, "largest_force_left_eV_per_angstrom": 0.1, "dopants": {"Ce": {"effective_coordination_number": 4.79, "oxygen_bond_angstrom": 2.213, "share_of_its_oxygens_on_Si": 0.67, "share_of_its_oxygens_on_Hf": 0.39}, "Nb": {"effective_coordination_number": 4.64, "oxygen_bond_angstrom": 1.924, "share_of_its_oxygens_on_Si": 0.25, "share_of_its_oxygens_on_Hf": 0.65}}, "Si_O_Si_bridges": 39, "oxygens_on_one_Si": 19, "O_O_bonds": 0}, "structure_from_the_learned_potentials": {"cell_angstrom": [10.5, 10.5, 30.0], "elements": "O O Si O O O O Si O O O Si O O O Si O Si Si O O O O O O O Si O Si Si O O O Si O O Si O Si O Si O O O O Si O O Si O Si O O O O Si O O Si O O Si Si O O Si Si O Si Si O O O O Hf O O O O O O O O O Hf Hf O Hf Hf O O Hf O Hf O O O Hf O Hf Hf O O O O O O Hf Hf O O O Hf Hf O O Hf O Hf O O Hf O O O Hf O O O O Hf Hf O Hf O O O Hf O O O O Hf Hf O O O Ce O Ce O Nb O O Nb Nb O Ce O O O O O O O Ce O O O Nb", "tags": "10001001100001100100101100100110101011111001100111110011100001001111001122121112221222121112211211212121222122111212121122221221111222112111212111111111111111111111111111", "positions_angstrom": [[6.35, 9.196, 10.097], [10.329, 9.98, 5.653], [3.38, 1.358, 6.356], [6.757, 5.049, 8.55], [7.817, 1.785, 10.267], [6.169, 8.656, 5.853], [4.841, 9.188, 8.035], [3.178, 7.843, 13.466], [0.188, 5.697, 14.509], [3.032, 5.545, 5.428], [8.821, 7.913, 5.729], [7.364, 7.682, 6.396], [7.902, 3.769, 6.581], [8.566, 7.851, 10.621], [2.728, 2.273, 10.499], [0.332, 0.782, 6.471], [10.494, 8.426, 7.761], [3.953, 2.145, 9.432], [10.331, 9.633, 8.85], [9.469, 2.91, 8.577], [5.292, 0.496, 13.095], [4.723, 3.605, 9.177], [4.476, 6.104, 9.642], [4.865, 0.792, 9.94], [10.488, 4.592, 6.873], [1.016, 7.548, 5.462], [9.192, 2.617, 10.115], [3.54, 8.05, 6.09], [9.413, 3.357, 7.016], [5.29, 9.939, 14.35], [10.104, 9.258, 12.462], [0.295, 0.471, 8.075], [0.05, 1.91, 10.611], [10.304, 8.426, 6.131], [3.546, 8.87, 10.21], [1.853, 0.997, 6.036], [0.853, 10.079, 13.2], [6.854, 9.642, 14.675], [4.526, 0.396, 17.287], [0.5, 8.883, 10.142], [1.386, 2.244, 11.482], [9.912, 2.078, 6.149], [6.963, 6.157, 6.093], [6.315, 4.757, 11.087], [1.203, 5.041, 9.433], [3.625, 4.202, 6.194], [1.872, 6.428, 7.593], [3.194, 6.874, 12.16], [7.738, 8.598, 9.413], [2.062, 8.998, 13.263], [5.555, 4.916, 9.655], [8.404, 5.509, 12.794], [3.558, 1.579, 7.963], [3.666, 2.724, 5.504], [4.855, 10.036, 18.81], [4.782, 9.634, 9.584], [2.844, 6.83, 14.675], [4.324, 0.111, 5.889], [2.386, 6.914, 6.11], [5.187, 4.408, 6.561], [7.48, 7.823, 7.996], [10.057, 8.107, 11.319], [4.714, 9.126, 6.434], [2.556, 3.998, 7.417], [8.593, 1.012, 12.933], [7.622, 4.376, 11.949], [8.382, 2.327, 13.897], [1.186, 3.712, 12.196], [6.7, 4.818, 6.939], [1.29, 4.928, 7.829], [1.426, 0.936, 12.471], [8.735, 9.861, 9.124], [6.436, 5.826, 24.508], [1.186, 8.58, 22.747], [2.86, 3.312, 18.85], [1.177, 5.852, 22.556], [2.977, 4.693, 20.83], [2.204, 6.922, 19.571], [3.86, 7.563, 17.581], [4.689, 8.582, 22.735], [4.688, 0.607, 22.55], [6.436, 0.576, 24.503], [0.992, 4.096, 19.073], [2.933, 5.827, 24.502], [9.938, 9.7, 23.045], [8.184, 1.863, 24.14], [2.964, 1.899, 20.43], [8.184, 7.112, 24.137], [1.189, 0.652, 20.364], [2.92, 4.573, 17.142], [6.206, 0.949, 17.287], [4.686, 1.865, 24.134], [4.684, 3.33, 22.745], [4.667, 0.754, 20.52], [6.552, 4.877, 20.97], [9.935, 8.265, 24.572], [4.67, 7.726, 20.162], [8.146, 0.938, 20.386], [6.433, 8.267, 24.559], [4.826, 5.686, 20.347], [4.685, 7.117, 24.129], [5.155, 6.095, 15.959], [6.433, 3.017, 24.569], [8.201, 2.531, 18.842], [1.181, 3.328, 22.744], [9.932, 5.823, 24.508], [8.191, 8.577, 22.747], [9.636, 8.554, 19.278], [9.931, 4.447, 23.037], [9.932, 3.015, 24.565], [9.759, 8.954, 17.178], [10.05, 1.854, 20.237], [8.293, 5.927, 20.325], [2.932, 4.448, 23.037], [9.864, 9.959, 20.901], [2.939, 8.266, 24.559], [3.046, 8.606, 19.125], [9.939, 0.574, 24.516], [9.974, 5.978, 16.583], [6.785, 8.33, 17.306], [2.933, 3.016, 24.564], [2.938, 9.699, 23.034], [8.191, 0.601, 22.56], [4.686, 5.852, 22.552], [9.748, 4.624, 20.931], [1.184, 1.863, 24.136], [2.94, 0.575, 24.501], [4.543, 0.052, 15.658], [6.226, 1.942, 20.147], [6.38, 9.998, 20.943], [6.202, 2.84, 18.224], [6.435, 4.448, 23.039], [8.182, 3.324, 22.745], [1.182, 7.114, 24.136], [9.791, 1.218, 17.158], [10.204, 7.12, 20.584], [8.183, 5.851, 22.556], [1.047, 5.621, 20.459], [6.394, 6.372, 18.945], [2.964, 9.868, 20.859], [1.181, 0.605, 22.556], [8.188, 6.417, 15.79], [6.442, 9.7, 23.034], [6.351, 8.533, 19.262], [0.413, 10.429, 14.713], [2.985, 10.1, 17.446], [6.891, 4.389, 17.251], [7.924, 10.332, 16.396], [7.918, 1.812, 15.325], [6.912, 0.635, 11.783], [1.056, 9.498, 19.078], [6.687, 6.274, 16.894], [8.931, 3.965, 11.005], [4.577, 8.588, 13.803], [10.297, 4.947, 12.946], [3.08, 6.304, 16.482], [8.086, 10.072, 18.932], [0.945, 10.287, 16.785], [1.262, 6.858, 16.847], [7.91, 7.898, 20.303], [7.207, 3.108, 12.924], [4.155, 1.928, 17.866], [4.76, 4.095, 19.059], [0.246, 6.7, 11.709], [9.147, 6.408, 18.407], [2.522, 6.82, 10.223], [9.628, 3.345, 13.825], [9.938, 4.036, 16.985], [1.378, 1.695, 18.42], [10.077, 2.713, 18.296]]}, "structure_after_r2SCAN": {"cell_angstrom": [10.5, 10.5, 30.0], "elements": "O O Si O O O O Si O O O Si O O O Si O Si Si O O O O O O O Si O Si Si O O O Si O O Si O Si O Si O O O O Si O O Si O Si O O O O Si O O Si O O Si Si O O Si Si O Si Si O O O O Hf O O O O O O O O O Hf Hf O Hf Hf O O Hf O Hf O O O Hf O Hf Hf O O O O O O Hf Hf O O O Hf Hf O O Hf O Hf O O Hf O O O Hf O O O O Hf Hf O Hf O O O Hf O O O O Hf Hf O O O Ce O Ce O Nb O O Nb Nb O Ce O O O O O O O Ce O O O Nb", "tags": "10001001100001100100101100100110101011111001100111110011100001001111001122121112221222121112211211212121222122111212121122221221111222112111212111111111111111111111111111", "positions_angstrom": [[6.353, 9.228, 10.091], [10.329, 9.98, 5.653], [3.38, 1.358, 6.356], [6.757, 5.049, 8.55], [7.792, 1.743, 10.281], [6.169, 8.656, 5.853], [4.841, 9.188, 8.035], [3.169, 7.942, 13.341], [0.168, 5.83, 14.451], [3.032, 5.545, 5.428], [8.821, 7.913, 5.729], [7.364, 7.682, 6.396], [7.902, 3.769, 6.581], [8.556, 7.869, 10.604], [2.698, 2.317, 10.459], [0.332, 0.782, 6.471], [10.494, 8.426, 7.761], [3.945, 2.155, 9.427], [10.331, 9.633, 8.85], [9.469, 2.91, 8.577], [5.152, 0.67, 12.956], [4.723, 3.605, 9.177], [4.437, 6.123, 9.531], [4.869, 0.82, 9.926], [10.488, 4.592, 6.873], [1.016, 7.548, 5.462], [9.143, 2.615, 10.105], [3.54, 8.05, 6.09], [9.413, 3.357, 7.016], [5.21, 10.132, 14.231], [10.035, 9.322, 12.413], [0.295, 0.471, 8.075], [0.01, 1.947, 10.62], [10.304, 8.426, 6.131], [3.542, 8.927, 10.2], [1.853, 0.997, 6.036], [0.822, 10.138, 13.106], [6.807, 9.89, 14.408], [4.473, 0.699, 17.175], [0.505, 8.898, 10.135], [1.363, 2.308, 11.448], [9.912, 2.078, 6.149], [6.963, 6.157, 6.093], [6.262, 4.864, 11.069], [1.202, 5.058, 9.428], [3.625, 4.202, 6.194], [1.872, 6.428, 7.593], [3.288, 6.947, 12.066], [7.729, 8.62, 9.399], [2.005, 9.032, 13.073], [5.524, 4.948, 9.619], [8.403, 5.586, 12.714], [3.558, 1.579, 7.963], [3.666, 2.724, 5.504], [4.791, 10.355, 18.689], [4.789, 9.674, 9.574], [2.794, 6.936, 14.534], [4.324, 0.111, 5.889], [2.386, 6.914, 6.11], [5.187, 4.408, 6.561], [7.48, 7.823, 7.996], [10.04, 8.142, 11.298], [4.714, 9.126, 6.434], [2.556, 3.998, 7.417], [8.628, 1.146, 12.939], [7.587, 4.46, 11.888], [8.349, 2.478, 13.853], [1.174, 3.771, 12.17], [6.7, 4.818, 6.939], [1.29, 4.928, 7.829], [1.427, 0.992, 12.42], [8.734, 9.87, 9.1], [6.377, 6.182, 24.383], [1.127, 8.936, 22.622], [2.799, 3.627, 18.714], [1.119, 6.208, 22.431], [2.912, 5.075, 20.694], [2.014, 7.28, 19.335], [3.802, 7.904, 17.442], [4.631, 8.937, 22.611], [4.63, 0.962, 22.426], [6.378, 0.931, 24.378], [0.934, 4.399, 18.966], [2.875, 6.183, 24.377], [9.88, 10.055, 22.92], [8.126, 2.218, 24.016], [2.908, 2.231, 20.302], [8.126, 7.467, 24.013], [1.133, 1.001, 20.244], [2.845, 4.897, 17.044], [6.146, 1.247, 17.191], [4.627, 2.22, 24.009], [4.626, 3.686, 22.62], [4.601, 1.074, 20.407], [6.503, 5.205, 20.838], [9.877, 8.62, 24.448], [4.565, 8.03, 20.029], [8.081, 1.261, 20.256], [6.375, 8.623, 24.435], [4.777, 5.997, 20.222], [4.627, 7.472, 24.004], [5.1, 6.416, 15.822], [6.375, 3.372, 24.444], [8.135, 2.857, 18.715], [1.123, 3.683, 22.62], [9.874, 6.178, 24.383], [8.133, 8.932, 22.622], [9.58, 8.88, 19.203], [9.872, 4.802, 22.913], [9.874, 3.37, 24.44], [9.672, 9.25, 17.092], [9.987, 2.184, 20.109], [8.243, 6.258, 20.23], [2.874, 4.804, 22.913], [9.795, 10.301, 20.78], [2.88, 8.622, 24.434], [2.962, 8.924, 18.987], [9.88, 0.93, 24.392], [9.911, 6.317, 16.476], [6.687, 8.679, 17.172], [2.875, 3.372, 24.44], [2.88, 10.055, 22.909], [8.133, 0.956, 22.435], [4.628, 6.207, 22.427], [9.689, 4.951, 20.797], [1.125, 2.219, 24.012], [2.882, 0.931, 24.377], [4.545, 0.247, 15.571], [6.159, 2.254, 20.012], [6.308, 10.315, 20.813], [6.137, 3.142, 18.091], [6.377, 4.804, 22.914], [8.124, 3.679, 22.62], [1.124, 7.469, 24.012], [9.715, 1.518, 17.037], [10.113, 7.45, 20.521], [8.124, 6.207, 22.431], [0.978, 5.955, 20.328], [6.314, 6.707, 18.8], [2.905, 10.202, 20.724], [1.123, 0.96, 22.431], [8.14, 6.778, 15.685], [6.384, 10.055, 22.909], [6.265, 8.848, 19.156], [0.401, 10.487, 14.619], [2.92, 10.435, 17.333], [6.822, 4.705, 17.122], [7.826, 10.532, 16.299], [7.797, 2.004, 15.26], [6.938, 0.626, 11.868], [0.982, 9.854, 18.96], [6.611, 6.576, 16.77], [8.856, 3.996, 10.931], [4.509, 8.754, 13.74], [10.292, 5.034, 12.911], [2.998, 6.616, 16.382], [8.016, 10.392, 18.808], [0.862, 10.618, 16.701], [1.197, 7.233, 16.654], [7.833, 8.223, 20.172], [7.177, 3.205, 12.876], [4.083, 2.25, 17.695], [4.707, 4.39, 18.949], [0.261, 6.751, 11.674], [9.134, 6.709, 18.318], [2.508, 6.868, 10.167], [9.61, 3.464, 13.813], [9.865, 4.366, 16.885], [1.313, 2.022, 18.287], [10.011, 3.037, 18.177]]}, "run_times": ["melt and quench of 2 cells with the learned potential PET-MAD, 64 runs (170 atoms): 2,594 to 6,460 s each on 4 vCPUs (AMD EPYC, Intel Xeon).", "r²SCAN relaxation, 128 runs (170 atoms): 470 to 13,228 s each on 16 vCPUs (AMD EPYC, Intel Xeon).", "HSE06 single point, 4 runs (170 atoms): 803 to 1,091 s each on 16 vCPUs (AMD EPYC)."]}